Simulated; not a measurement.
{"formula": "Dy4GaSbS9", "space_group": "Aea2", "property": "relaxed structure and ground state", "method": {"name": "r²SCAN", "program": "our DFT code", "spin_orbit_shift_from": {"band gap": "r²SCAN+SOC in VASP"}, "in_general": "The crystal is relaxed with density functional theory in our DFT code, a plane-wave PAW code, using r²SCAN, a meta-GGA functional, with spin. DFT starts from a learned potential's guess (PET-MAD or PET-OMat) where that lies near the starting structure, and from the starting structure too where the guess goes far. A few collinear magnetic orders are tried wherever a moment survives, and the relaxation keeps the starting symmetry unless such an order lowers it. All this is at 0 K, for perfectly ordered crystals, without zero-point energy, spin–orbit coupling, a Hubbard U or long-range dispersion forces.", "caveats": ["Holding 4f in the core leaves false steps in formation energy. Beyond La's own error against measurement, our sesquioxides in plain r²SCAN are bound too weakly by 0.4 eV for each Pr, 0.25 for Nd and 0.1 for Sm, and too strongly by up to 0.1 for Tb to Er and 0.2 for Tm.", "The steps are smaller in alloys. The energy above competing phases mostly cancels these steps. A frozen 4f shell overstates the lanthanides' contraction. In our r²SCAN tests against measured cells, insulators' volumes were typically 2% too large with Pr or Nd and 1 to 2% too small with Dy to Tm, against 0.5% too large with Y, La or Lu.", "Our PAW files hold the 4f electrons of Dy in the core, as those of a trivalent ion, so its 4f moments and levels are left out unless a method treats that shell by name."]}, "notes": ["Dy is calculated as trivalent, with its 4f electrons held in the core, so their moment and levels are left out. Its PAW file is pslibrary's, regenerated by Quantum ESPRESSO 7.5's atomic code with an added f projector that was set by agreement with VASP.", "Holding 4f in the core leaves false steps in formation energy. Beyond La's own error against measurement, our sesquioxides in plain r²SCAN are bound too weakly by 0.4 eV for each Pr, 0.25 for Nd and 0.1 for Sm, and too strongly by up to 0.1 for Tb to Er and 0.2 for Tm. Gd's and Lu's, with 4f in the valence, are 0.15 and 0.2 too weak on that scale. The steps are smaller in alloys. The energy above competing phases mostly cancels these steps. A frozen 4f shell overstates the lanthanides' contraction. In our r²SCAN tests against measured cells, insulators' volumes were typically 2% too large with Pr or Nd and 1 to 2% too small with Dy to Tm, against 0.5% too large with Y, La or Lu."], "values": {"volume_Å3_per_atom": 21.94, "density_g_per_cm3": 5.7, "band_gap_eV": 2.61, "least_direct_gap_eV": 2.66, "band_gap_with_spin_orbit_eV": 2.55, "magnetic_order_without_4f_moments": "none"}, "structure": {"cell": {"a": 13.488, "b": 13.842, "c": 14.099}, "sites": [["Dy", "8b", 0.0995, 0.1716, 0], ["Dy", "8b", 0.1039, 0.1093, 0.4534], ["Dy", "8b", 0.1865, 0.1659, 0.719], ["Dy", "8b", 0.1883, 0.3902, 0.4919], ["Ga", "8b", 0.0903, 0.3947, 0.2272], ["Sb", "8b", 0.1141, 0.4204, 0.7634], ["S", "4a", 0, 0, 0.0081], ["S", "4a", 0, 0, 0.6341], ["S", "8b", 0.014, 0.1928, 0.8197], ["S", "8b", 0.0695, 0.254, 0.575], ["S", "8b", 0.0819, 0.0945, 0.257], ["S", "8b", 0.0996, 0.4093, 0.9366], ["S", "8b", 0.1886, 0.3005, 0.1322], ["S", "8b", 0.1968, 0.4866, 0.316], ["S", "8b", 0.2442, 0.2321, 0.3873], ["S", "8b", 0.2464, 0.0578, 0.0713]], "relaxed_in": "r²SCAN", "starting_structure": "a measured one from the Crystallography Open Database", "before_relaxation": {"space_group": "Aea2", "cell": {"a": 13.476, "b": 13.81, "c": 14.011}, "sites": [["Dy", "8b", 0.1007, 0.1714, 0], ["Dy", "8b", 0.1037, 0.1111, 0.448], ["Dy", "8b", 0.183, 0.1655, 0.717], ["Dy", "8b", 0.1869, 0.3905, 0.4901], ["Ga", "8b", 0.0917, 0.3945, 0.2268], ["Sb", "8b", 0.113, 0.4199, 0.7597], ["S", "4a", 0, 0, 0.0085], ["S", "4a", 0, 0, 0.6344], ["S", "8b", 0.0104, 0.1956, 0.8212], ["S", "8b", 0.0681, 0.2534, 0.5738], ["S", "8b", 0.0818, 0.0944, 0.2499], ["S", "8b", 0.0991, 0.4103, 0.9335], ["S", "8b", 0.1902, 0.301, 0.1311], ["S", "8b", 0.1966, 0.4888, 0.3156], ["S", "8b", 0.2453, 0.2338, 0.3845], ["S", "8b", 0.2485, 0.0574, 0.0693]]}}, "measured": ["Measured at an unlisted temperature: a = 13.476 Å, b = 13.810 Å and c = 14.011 Å (Chen et al., Journal of the American Chemical Society, 2011; COD 4105843). The relaxed volume is 0.9% larger. In the measured cell, the relaxed fractional coordinates put every atom within 0.08 Å of its measured place."], "notes_on_the_results": {"notes": ["Relaxed Dy₄GaSbS₉: space group Aea2, 60 atoms in the primitive cell, 21.94 Å³ per atom, 5.70 g/cm³", "Neighbours: Dy1 has 7 S (6 at 2.72 to 2.85 and 1 at 3.41 Å) [2 more S at 3.78 to 3.87 Å]. Dy2 has 7 S (6 at 2.68 to 2.79 and 1 at 3.28 Å) [2 more S at 3.69 to 3.72 Å]. Dy3 has 8 S (6 at 2.71 to 2.85 and 2 at 3.32 to 3.61 Å). Dy4 has 7 S at 2.69 to 2.98 Å [1 more S at 3.83 Å]. Ga has 4 S (1 at 2.27, 2 at 2.29 and 1 at 2.31 Å) [GaS₄ tetrahedron, angles 106 to 113°]. Sb has 4 S (2 at 2.45, 1 at 2.65 and 1 at 2.81 Å) [SbS₄, all to one side, with angles of 80 to 160°]. S1 has 4 Dy (2 at 2.73 and 2 at 2.97 Å). S2 has 2 Ga at 2.31 Å (111° apart) and 4 Dy (2 at 3.28 and 2 at 3.61 Å). S3 has 1 Ga at 2.27 Å and 2 Dy at 2.75 and 2.81 Å. S4 and S9 have 4 Dy at 2.68 to 2.85 Å. S5 has 2 Sb at 2.45 and 2.65 Å and 2 Dy at 2.79 and 3.32 Å. S6 has 1 Sb at 2.45 Å and 4 Dy (3 at 2.77 to 2.98 and 1 at 3.41 Å). S7 has 1 Ga at 2.29 Å and 3 Dy (1 at 2.79, 1 at 2.85 and 1 at 2.87 Å). S8 has 1 Ga at 2.29 Å, 1 Sb at 2.81 Å and 2 Dy at 2.82 and 2.84 Å. S10 has 4 Dy (1 at 2.69, 1 at 2.71 and 2 at 2.72 Å). The shortest Dy–Sb distance is 3.71 Å, Sb–Sb 3.79 Å, Ga–Ga 3.80 Å, Dy–Ga 3.83 Å and Dy–Dy 3.98 Å.", "Formation energy: −1.808 eV per atom, from hcp Dy (space group P6_3/mmc; taken without spin, though weak 5d moments would lower it by about 20 meV per atom), α-Ga (space group Cmce), rhombohedral Sb (space group R-3m) and orthorhombic S₈ (space group Fddd).", "Magnetism: no moments survive from a start with parallel spins. Dy's 4f moment is left out, since its 4f electrons are held in the core.", "Band gap (r²SCAN): 2.61 eV, indirect, from a point near k = (0.35, 0.03, 0) to the zone-boundary point k = (0, 0, 1). The least direct gap is 2.66 eV, at a point near k = (0.28, 0.04, 0.06). Here k is in the reciprocal axes of the conventional cell.", "Band gap in VASP's r²SCAN, with spin–orbit coupling: 2.56 eV, against 2.61 eV without it. The same change would take the gap in our DFT code's r²SCAN to 2.55 eV, and its least direct gap to 2.59.", "In VASP's r²SCAN the coupling raises the formation energy by 0.007 eV per atom, which would take the value in our DFT code's r²SCAN to −1.801."]}, "run_times": {"this_calculation": ["The learned potential PET-OMat, first guess at the structure, which DFT may not use (60 atoms): 9 s on 4 vCPUs (Intel Xeon).", "Our DFT code, r²SCAN single point, 2 runs (60 atoms): 29 s (8 k-points, spin-polarised) and 44 s (32 k-points) on 16 vCPUs (AMD EPYC).", "Our DFT code, r²SCAN relaxation (60 atoms, 8 k-points, 8 steps): 38 s on 16 vCPUs (AMD EPYC).", "Our DFT code, r²SCAN single point with band energies, 4 runs (60 atoms, 8 k-points): from 59 s (bands at 15 k-points) to 2.8 min (bands at 27 k-points) on 16 vCPUs, summing to 7.5 min."]}}